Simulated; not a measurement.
{"material": "amorphous Fe₆₁B₂₀Hf₁₉", "nominal_atomic_percent": {"B": 20.0, "Fe": 61.0, "Hf": 19.0}, "how_its_cells_were_made": "The learned potential PET-OMat-S 1.0 cooled 4 melts of about 100 atoms (starting temperature 3600 to 4200 K) at 100 to 110 K/ps, with its pressure corrected to DFT's, to 45% of their starting temperature, and then to 300 K in a few ps. VASP, in r²SCAN at one k-point, with collinear spin from a ferromagnetic start, then relaxed each glass's atoms and volume at 0 K. So fast a quench leaves more disorder than a real glass has, and the composition may really crystallise or unmix.", "cell": "Number 2 of 4. One cell's values scatter about the glass's.", "atoms_in_the_cell": {"B": 20, "Fe": 61, "Hf": 19}, "structure": {"method": "A learned potential's quench, relaxed in r²SCAN by VASP.", "cubic_cell_side_angstrom": 10.711, "positions_angstrom": {"B": [[4.62, 0.45, 0.85], [3.01, 0.64, 5.0], [0.59, 3.91, 2.36], [4.21, 7.84, 5.83], [5.18, 7.35, 4.46], [10.3, 4.46, 5.9], [0.46, 1.83, 7.4], [5.6, 3.45, 0.97], [9.95, 5.14, 7.5], [8.45, 1.8, 1.71], [7.73, 4.7, 2.49], [6.72, 8.94, 8.87], [8.31, 8.35, 9.03], [1.93, 3.93, 3.52], [8.71, 5.08, 1.1], [9.88, 10.68, 4.49], [7.7, 1.62, 6.23], [8.59, 1.74, 10.56], [2.34, 5.21, 7.43], [2.03, 8.89, 1.92]], "Fe": [[6.31, 3.02, 6.88], [9.34, 3.51, 2.57], [1.51, 4.53, 0.04], [1.9, 4.11, 5.6], [3.89, 3.84, 7.03], [5.33, 10.1, 9.73], [6.14, 5.67, 3.62], [6.42, 1.45, 0.14], [9.51, 7.22, 7.9], [2.2, 2.93, 1.61], [9.27, 2.93, 7.06], [10.68, 5.72, 1.23], [4.3, 4.25, 2.57], [4.77, 1.9, 2.48], [3.84, 4.91, 0.37], [0.24, 5.21, 4.06], [6.73, 2.94, 2.73], [3.75, 5.88, 8.94], [8.85, 9.45, 2.98], [3.97, 9.25, 1.1], [1.18, 10.49, 5.42], [8.93, 6.59, 10.33], [10.62, 8.2, 1.09], [4.74, 1.59, 8.25], [3.32, 0.33, 9.92], [5.77, 9.12, 5.55], [8.4, 1.46, 3.97], [1.23, 7.34, 3.08], [10.15, 9.15, 9.47], [10.34, 1.01, 2.65], [4.16, 6.84, 2.25], [2.17, 5.42, 2.19], [0.75, 6.23, 6.36], [2.48, 1.81, 6.59], [7.78, 10.22, 5.12], [0.86, 8.71, 7.49], [7.98, 10.57, 9.47], [0.8, 3.87, 7.57], [3.24, 2.6, 4.27], [2.92, 7.19, 7.24], [7.7, 2.1, 8.62], [6.86, 6.78, 9.01], [7.85, 4.88, 7.9], [1.38, 0.15, 8.3], [6.13, 8.05, 2.67], [1.89, 8.18, 5.4], [6.51, 0.0, 7.44], [7.6, 8.38, 7.0], [2.34, 7.24, 0.62], [7.69, 3.43, 0.59], [9.16, 0.02, 0.86], [5.16, 3.81, 4.85], [5.11, 8.16, 7.94], [10.16, 1.3, 9.26], [4.06, 2.35, 0.28], [0.57, 9.61, 3.21], [10.59, 2.44, 0.8], [8.8, 6.08, 5.98], [2.78, 8.69, 9.3], [4.83, 7.57, 10.38], [7.37, 7.66, 4.68]], "Hf": [[5.67, 3.97, 9.27], [7.99, 3.95, 4.88], [9.96, 8.33, 5.25], [3.57, 10.02, 7.0], [1.05, 10.53, 0.26], [9.49, 0.11, 7.02], [9.62, 4.03, 9.66], [3.23, 5.91, 4.65], [8.88, 6.69, 2.84], [6.38, 5.81, 0.93], [2.56, 0.67, 2.56], [0.25, 2.35, 4.83], [3.67, 9.16, 3.87], [5.81, 6.0, 6.51], [6.48, 10.67, 2.53], [5.43, 1.19, 5.17], [7.56, 8.62, 0.53], [0.93, 6.48, 9.13], [2.15, 2.6, 9.22]]}}, "density": {"method": "The volume that VASP's r²SCAN gave after the learned potential's quench.", "known_error": "Against 31 measured amorphous metals it was 3% high on average, and its root-mean-square error in a change was 9%.", "g_per_cm3": 9.48}}